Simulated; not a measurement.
{"material": "ZrSi₂ on ZnO(10-10)", "family": "contacts to zinc oxide and gallium oxide", "design": {"semiconductor": "ZnO", "face": "(10-10)", "contact": "ZrSi2"}, "name": "ZrSi₂ on ZnO(10-10)", "semiconductor": "ZnO", "semiconductor_face": "(10-10)", "contact": "ZrSi2", "contact_structure": "C49", "contact_space_group": "Cmcm", "spin": "none, so any magnetic order is left out", "terminating_element": null, "segregated_element": null, "method": "Periodic cells of alternating semiconductor and contact, each with two interfaces and its own orientation of the contact, which takes the strain. The learned potential PET-MAD chose each cell's endings and arrangement. Our DFT code then relaxed all but the semiconductor's middle in r²SCAN (PAW, 480 eV). A barrier joins r²SCAN's Fermi level to the bulk's HSE06 band edges through the electrostatic potential in that middle, with spin–orbit coupling in the valence edge. It and the interface energy are means of the cell's two interfaces. The interface energy is against the bulk semiconductor and the strained contact, whose strain energy is the learned potential's, at the chemical potentials given, and against the pure element for any added atoms. A relaxation has settled once its forces are under 0.12 eV/Å and the next step promises under 0.03 eV, or once they are under 0.35 eV/Å and two steps have gained under 0.03 eV.", "check_against_measurements": {"summary": "This method failed its comparison with measurements on such contacts. Against published electron barriers of 28 contacts on ZnO and β-Ga₂O₃, it was 0.57 eV off (root mean square), and 0.28 eV too low on average. The difference between two contacts was 0.75 eV off, which is worse than the 0.25 eV of predicting none, as it makes barriers vary with the metal far more than measured ones do. Compounds and interface energies are unchecked. That comparison came before the search was made to favour stoichiometric faces, and a rerun of most of its cases was still worse than predicting none. The calculated gaps of ZnO and β-Ga₂O₃ are only 2.50 and 4.19 eV, against a measured 3.35 (as quoted in Allen's thesis, University of Canterbury, 2008) and 4.88 (as quoted by Mock et al., Physical Review B 96, 245205, 2017), so hole barriers are probably too low. So these values are this method's, and aren't known to be a real contact's.", "properties": {}}, "notes": ["every interface is clean and at 0 K; the search lets the outer 3 to 4 Å of each crystal mix, which for a reactive metal can take up most or all of the contact, as that may be only 11 Å thick", "the search is short and can miss the lowest arrangement, and the barriers have no image lowering or band bending", "the k-mesh is shifted to leave out the zone's centre, so states at a band's very edge aren't sampled; a negative barrier means that the Fermi level lies in the band, and its size is rough", "VASP supplied the band edges' small steps from the k-mesh to the true extrema, and the spin–orbit shift"], "caution": "Some of these results are doubtful; see the notes after them.", "electron_barrier_eV": -0.37, "hole_barrier_eV": 2.87, "hse06_band_gap_eV": 2.5, "interface_energy_J_per_m2": -1.79, "values_are": "means over the cells", "cells_without_a_result": 0, "barrier_standard_error_eV": 0.46, "barrier_standard_error_is": "from the difference between a cell's two interfaces", "chemical_potentials_against_the_elements_eV": {"Zn": -1.64, "O": -1.64, "Zr": -0.99, "Si": -0.5}, "cells": [{"contact_face": "(010)", "contact_strains_percent": [0.5, -6.6], "area_angstrom2": 50.8, "formula": "O48Si32Zn41Zr21", "electron_barrier_eV": -0.37, "hole_barrier_eV": 2.87, "interface_energy_J_per_m2": -1.79, "rough_electron_barriers_at_the_semiconductors_upper_and_lower_faces_from_the_field_in_its_middle_eV": [-0.83, 0.09], "depth_of_the_deepest_atom_whose_bonding_differs_from_the_bulks_angstrom": 3.7, "k_mesh": [6, 4, 1], "largest_force_eV_per_angstrom": 0.212, "relaxation_settled": true, "thickest_mixed_layer_angstrom": 1.7, "contact_atoms": 53, "contact_atoms_over_3.6_angstrom_from_the_semiconductors": 34, "structure_from_the_learned_potential": {"lattice_angstrom": [[0.0, 5.226, 0.0], [-9.716, 0.0, 0.0], [3.22, -2.99, 38.455]], "species": ["Si", "Si", "Si", "Si", "Si", "Si", "Si", "Si", "Zr", "Zr", "Zr", "Zr", "O", "O", "O", "O", "Zn", "Zn", "Zn", "Zr", "Zn", "O", "O", "O", "O", "O", "O", "Zn", "Zn", "Zn", "Zn", "O", "Zn", "O", "Zn", "O", "Zn", "O", "Zn", "O", "Zn", "O", "Zn", "O", "Zn", "O", "Zn", "O", "Zn", "O", "Zn", "O", "Zn", "O", "Zn", "O", "Zn", "O", "Zn", "O", "Zn", "O", "Zn", "O", "Zn", "O", "Zn", "O", "Zn", "O", "Zn", "O", "Zn", "O", "Zn", "O", "Zn", "O", "Zn", "Zn", "O", "Zn", "O", "O", "Zn", "O", "Zn", "O", "O", "Zn", "Zn", "O", "Zn", "Zn", "O", "O", "O", "O", "O", "Zr", "Zn", "Zr", "O", "O", "Zr", "Zr", "Si", "Si", "Si", "Si", "Si", "Si", "Si", "Si", "Zr", "Zr", "Zr", "Zr", "Si", "Si", "Si", "Si", "Si", "Si", "Si", "Si", "Zr", "Zr", "Zr", "Zr", "Si", "Si", "Si", "Si", "Si", "Si", "Si", "Si", "Zr", "Zr", "Zr", "Zr"], "cartesian_positions_angstrom": [[-9.541, 1.308, -12.944], [-9.564, 3.914, -12.918], [-2.252, 1.301, -12.873], [-4.707, 3.853, -12.854], [-2.286, 3.889, -12.808], [-4.687, 1.244, -12.783], [-7.127, 3.922, -12.841], [-7.123, 1.28, -12.81], [-0.943, 5.299, -10.75], [-8.456, 2.589, -10.792], [-3.492, 2.45, -10.512], [-5.838, 5.182, -10.581], [-4.453, 4.028, -9.613], [-2.372, 0.952, -9.545], [-9.438, 1.273, -9.556], [-4.861, 1.298, -9.268], [-6.309, 2.676, -9.145], [-0.963, 2.949, -9.141], [-8.591, 4.893, -8.517], [-3.349, 5.214, -7.959], [-6.446, 5.029, -7.148], [-9.595, 3.344, -7.536], [-3.165, 3.186, -7.478], [-6.373, 3.1, -7.237], [-1.931, 0.307, -6.644], [-8.114, 0.539, -6.642], [-4.789, 0.523, -6.539], [-1.481, 3.336, -6.49], [-4.69, 2.524, -6.454], [-8.151, 2.484, -6.542], [-4.845, -0.033, -4.57], [-4.845, 3.231, -4.654], [-1.621, 0.136, -4.706], [-1.613, 3.301, -4.602], [-8.13, -0.027, -4.69], [-8.099, 3.216, -4.705], [-6.478, 2.62, -3.74], [-6.478, 0.64, -3.74], [-3.239, 2.62, -3.74], [-3.239, 0.64, -3.74], [0.0, 2.62, -3.74], [0.0, 0.64, -3.74], [-3.239, 0.008, -1.87], [-3.239, 3.253, -1.87], [0.0, 0.008, -1.87], [0.0, 3.253, -1.87], [-6.478, 0.008, -1.87], [-6.478, 3.253, -1.87], [-4.858, 2.62, -0.935], [-4.858, 0.64, -0.935], [-1.619, 2.62, -0.935], [-1.619, 0.64, -0.935], [-8.097, 2.62, -0.935], [-8.097, 0.64, -0.935], [-1.619, 0.008, 0.935], [-1.619, 3.253, 0.935], [-8.097, 0.008, 0.935], [-8.097, 3.253, 0.935], [-4.858, 0.008, 0.935], [-4.858, 3.253, 0.935], [-3.239, 2.62, 1.87], [-3.239, 0.64, 1.87], [0.0, 2.62, 1.87], [0.0, 0.64, 1.87], [-6.478, 2.62, 1.87], [-6.478, 0.64, 1.87], [0.0, 0.008, 3.74], [0.0, 3.253, 3.74], [-6.478, 0.008, 3.74], [-6.478, 3.253, 3.74], [-3.239, 0.008, 3.74], [-3.239, 3.253, 3.74], [-1.631, 2.583, 4.558], [-1.623, 0.622, 4.688], [-8.081, 2.608, 4.607], [-8.094, 0.635, 4.687], [-4.861, 2.618, 4.687], [-4.86, 0.626, 4.742], [-8.011, 5.158, 6.481], [-1.722, 5.184, 6.514], [-1.619, 3.222, 6.444], [-4.857, 5.208, 6.591], [-8.044, 3.187, 6.57], [-4.89, 3.216, 6.633], [-0.01, 2.46, 7.068], [-9.707, 0.555, 7.352], [-3.215, 2.61, 7.433], [-3.248, 0.647, 7.564], [-6.498, 0.55, 7.589], [-6.477, 2.535, 7.577], [-9.645, 5.087, 9.091], [-2.58, 3.408, 9.094], [-6.616, 5.113, 9.402], [-3.17, 0.047, 9.442], [-6.766, 3.043, 9.515], [-1.281, 0.699, 10.209], [-9.629, 3.482, 10.237], [-8.236, 0.605, 10.335], [-4.913, 4.892, 10.336], [-1.866, 2.556, 10.706], [-5.143, 3.015, 10.782], [-8.04, 2.456, 11.06], [-3.702, 1.774, 11.105], [-2.267, 4.248, 11.87], [-0.193, 5.028, 12.082], [-4.892, 0.494, 12.34], [-5.945, 2.962, 13.07], [-7.435, 4.781, 13.222], [-0.152, 2.28, 13.216], [-2.716, 4.682, 13.438], [-4.041, 3.257, 14.568], [-1.446, 0.898, 14.659], [-6.258, 1.09, 14.677], [-8.772, 3.54, 14.871], [-6.34, 3.607, 15.79], [-3.894, 0.819, 15.797], [-1.524, 3.491, 15.7], [-8.737, 0.914, 15.704], [-5.12, 4.825, 17.951], [-2.693, 2.188, 17.91], [-0.265, 4.821, 17.878], [-7.549, 2.231, 17.912], [-7.557, 4.87, 17.933], [-5.117, 2.203, 17.92], [-2.688, 4.782, 17.923], [-0.263, 2.211, 17.889], [-6.338, 0.92, 20.115], [-3.904, 3.5, 20.113], [-1.474, 0.892, 20.089], [-8.769, 3.527, 20.085], [-6.343, 3.533, 20.99], [-3.901, 0.887, 20.993], [-1.476, 3.505, 20.986], [-8.773, 0.918, 20.992], [-5.122, 4.826, 22.531], [-2.681, 2.196, 22.515], [-0.277, 4.822, 22.506], [-7.559, 2.229, 22.52], [-5.11, 2.214, 23.376], [-2.689, 4.81, 23.422], [-0.268, 2.204, 23.42], [-7.569, 4.841, 23.383]]}, "structure_relaxed_in_r2scan": {"lattice_angstrom": [[0.0, 5.226, 0.0], [-9.716, 0.0, 0.0], [3.222, -3.039, 38.447]], "species": ["Si", "Si", "Si", "Si", "Si", "Si", "Si", "Si", "Zr", "Zr", "Zr", "Zr", "O", "O", "O", "O", "Zn", "Zn", "Zn", "Zr", "Zn", "O", "O", "O", "O", "O", "O", "Zn", "Zn", "Zn", "Zn", "O", "Zn", "O", "Zn", "O", "Zn", "O", "Zn", "O", "Zn", "O", "Zn", "O", "Zn", "O", "Zn", "O", "Zn", "O", "Zn", "O", "Zn", "O", "Zn", "O", "Zn", "O", "Zn", "O", "Zn", "O", "Zn", "O", "Zn", "O", "Zn", "O", "Zn", "O", "Zn", "O", "Zn", "O", "Zn", "O", "Zn", "O", "Zn", "Zn", "O", "Zn", "O", "O", "Zn", "O", "Zn", "O", "O", "Zn", "Zn", "O", "Zn", "Zn", "O", "O", "O", "O", "O", "Zr", "Zn", "Zr", "O", "O", "Zr", "Zr", "Si", "Si", "Si", "Si", "Si", "Si", "Si", "Si", "Zr", "Zr", "Zr", "Zr", "Si", "Si", "Si", "Si", "Si", "Si", "Si", "Si", "Zr", "Zr", "Zr", "Zr", "Si", "Si", "Si", "Si", "Si", "Si", "Si", "Si", "Zr", "Zr", "Zr", "Zr"], "cartesian_positions_angstrom": [[-9.531, 1.313, -12.954], [-9.538, 3.932, -12.908], [-2.254, 1.318, -12.868], [-4.693, 3.915, -12.842], [-2.269, 3.905, -12.813], [-4.681, 1.3, -12.803], [-7.109, 3.964, -12.831], [-7.108, 1.302, -12.824], [-0.935, 5.33, -10.74], [-8.442, 2.601, -10.789], [-3.506, 2.461, -10.457], [-5.842, 5.219, -10.57], [-4.405, 4.082, -9.624], [-2.298, 1.04, -9.476], [-9.38, 1.266, -9.571], [-4.782, 1.33, -9.24], [-6.328, 2.636, -9.124], [-0.968, 2.929, -9.131], [-8.66, 4.902, -8.458], [-3.351, 5.233, -7.957], [-6.468, 5.11, -7.449], [-9.62, 3.329, -7.521], [-3.181, 3.197, -7.471], [-6.391, 3.13, -7.24], [-1.937, 0.304, -6.624], [-8.1, 0.547, -6.604], [-4.821, 0.519, -6.575], [-1.506, 3.359, -6.482], [-4.727, 2.535, -6.47], [-8.136, 2.492, -6.54], [-4.851, -0.024, -4.631], [-4.842, 3.233, -4.648], [-1.616, 0.146, -4.704], [-1.614, 3.307, -4.588], [-8.119, -0.029, -4.723], [-8.104, 3.218, -4.682], [-6.478, 2.62, -3.74], [-6.478, 0.64, -3.74], [-3.239, 2.62, -3.74], [-3.239, 0.64, -3.74], [0.0, 2.62, -3.74], [0.0, 0.64, -3.74], [-3.239, 0.008, -1.87], [-3.239, 3.253, -1.87], [0.0, 0.008, -1.87], [0.0, 3.253, -1.87], [-6.478, 0.008, -1.87], [-6.478, 3.253, -1.87], [-4.858, 2.62, -0.935], [-4.858, 0.64, -0.935], [-1.619, 2.62, -0.935], [-1.619, 0.64, -0.935], [-8.097, 2.62, -0.935], [-8.097, 0.64, -0.935], [-1.619, 0.008, 0.935], [-1.619, 3.253, 0.935], [-8.097, 0.008, 0.935], [-8.097, 3.253, 0.935], [-4.858, 0.008, 0.935], [-4.858, 3.253, 0.935], [-3.239, 2.62, 1.87], [-3.239, 0.64, 1.87], [0.0, 2.62, 1.87], [0.0, 0.64, 1.87], [-6.478, 2.62, 1.87], [-6.478, 0.64, 1.87], [0.0, 0.008, 3.74], [0.0, 3.253, 3.74], [-6.478, 0.008, 3.74], [-6.478, 3.253, 3.74], [-3.239, 0.008, 3.74], [-3.239, 3.253, 3.74], [-1.63, 2.594, 4.584], [-1.623, 0.629, 4.685], [-8.083, 2.616, 4.628], [-8.095, 0.641, 4.676], [-4.861, 2.625, 4.704], [-4.859, 0.633, 4.738], [-8.046, 5.187, 6.488], [-1.713, 5.214, 6.529], [-1.628, 3.249, 6.454], [-4.858, 5.229, 6.605], [-8.064, 3.215, 6.566], [-4.894, 3.236, 6.644], [-0.023, 2.513, 7.148], [-9.716, 0.592, 7.407], [-3.218, 2.635, 7.453], [-3.249, 0.67, 7.588], [-6.512, 0.573, 7.588], [-6.496, 2.548, 7.559], [-9.655, 5.133, 9.158], [-2.582, 3.438, 9.123], [-6.662, 5.113, 9.382], [-3.185, 0.085, 9.472], [-6.821, 3.047, 9.513], [-1.266, 0.722, 10.324], [-9.662, 3.524, 10.329], [-8.228, 0.625, 10.442], [-4.956, 4.849, 10.272], [-1.907, 2.579, 10.738], [-5.139, 2.982, 10.753], [-8.042, 2.51, 11.064], [-3.726, 1.694, 11.051], [-2.361, 4.238, 11.93], [-0.192, 4.992, 12.181], [-4.939, 0.384, 12.298], [-5.795, 2.882, 13.102], [-7.437, 4.727, 13.3], [-0.166, 2.311, 13.235], [-2.72, 4.737, 13.488], [-4.002, 3.344, 14.704], [-1.422, 0.913, 14.673], [-6.253, 1.031, 14.682], [-8.745, 3.468, 14.914], [-6.327, 3.557, 15.814], [-3.876, 0.839, 15.789], [-1.498, 3.505, 15.69], [-8.724, 0.846, 15.705], [-5.105, 4.814, 17.955], [-2.675, 2.2, 17.917], [-0.25, 4.805, 17.902], [-7.532, 2.185, 17.934], [-7.54, 4.831, 17.937], [-5.1, 2.182, 17.938], [-2.679, 4.79, 17.913], [-0.247, 2.188, 17.887], [-6.323, 0.893, 20.136], [-3.889, 3.491, 20.123], [-1.457, 0.884, 20.098], [-8.755, 3.502, 20.105], [-6.324, 3.505, 21.001], [-3.882, 0.879, 20.997], [-1.462, 3.496, 20.995], [-8.759, 0.892, 20.998], [-5.102, 4.806, 22.523], [-2.666, 2.188, 22.517], [-0.259, 4.806, 22.512], [-7.542, 2.2, 22.518], [-5.095, 2.194, 23.369], [-2.673, 4.81, 23.425], [-0.249, 2.183, 23.422], [-7.551, 4.814, 23.386]]}}], "notes_on_the_results": {"known_limit": "This design's search didn't favour stoichiometric faces.", "notes": ["in cell 1 one or more of the contact's atoms have at least four O neighbours, as in their oxide, which the mixed layer's thickness can miss; the barrier is that of this reacted interface", "in cell 1 the two interfaces together hold much more O than the semiconductor's formula gives, as the search could add and remove atoms; a real contact with less O to draw on could have another barrier", "the chemical potentials given are in the middle of the range that the two crystals allow; the search could add or remove atoms at those, as if from a reservoir, and the interface energy includes what that gained; had the two crystals been their only source, with pure elements left over, the same cells would give about 0.8 J/m², or less if those elements reacted in turn", "at electron barriers under 0.37 eV the Fermi level is inside r²SCAN's own conduction band, whose electrons may hold the barrier up", "in its cell the two crystals have mixed, so the interface isn't abrupt: the barrier there is that of the mixed layer found, and not of the contact's own crystal and face, and the interface energy includes the heat of that reaction, as far as this thin cell and short search let it go"]}, "run_times": ["structure search with the learned potential PET-MAD (142 atoms): 785 s on 16 vCPUs (AMD EPYC).", "r²SCAN relaxation in our DFT code (142 atoms): 212 s on 16 vCPUs (AMD EPYC).", "r²SCAN single point in our DFT code (142 atoms): 1,936 s on 16 vCPUs (Intel Xeon)."]}